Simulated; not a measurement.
{"formula": "CdV2(P2O7)2", "space_group": "P-1", "property": "electronic permittivity and Born charges", "method": {"name": "HSE06 perturbation theory, with the ions held, on the structure from r²SCAN+U (U = 1 eV on V), in its magnetic order", "program": "dft", "known_error": "In our tests of HSE06 on 15 magnetic insulators, beside four in which it gave no value or didn't finish, the electronic permittivity was typically 6% from the measured one, and no crystal's mean error was much over 10%, except in two compounds of Eu, whose values were 20 and 51% too high."}, "notes": ["The indices and the reflectance, at normal incidence, hold well below the gap and above the vibrations, and the polarisability is by Clausius and Mossotti's relation. A single permittivity is a mean over directions, and the single index and the reflectance follow from the mean electronic permittivity. The principal indices are listed lowest first, and the birefringence is their spread.", "Tensors have x along a and y in the plane of a and b, and a Born tensor is that of the atom at its site's listed position, with a row for each direction of the field. An element's sites are numbered in the structure's order.", "The structure's stability wasn't tested in HSE06.", "The remaining notes are on the crystal's structure and ground state.", "In our tests on oxides, the gap in r²SCAN with a U missed measured ones by 0.5 eV on average, and was about as often too wide as too narrow.", "r²SCAN+U can choose the wrong magnetic order, or give one to a crystal that really has none."], "caution": "Some of these results are doubtful; see the notes after them.", "values": {"electronic_permittivity": 3.05, "refractive_index": 1.75, "principal_refractive_indices": [1.7, 1.744, 1.79], "birefringence": 0.09, "reflectance_below_the_gap": 0.074, "electronic_polarisability_Å3_per_formula_unit": 24.2, "electronic_permittivity_tensor": [[3.07, 0, -0.15], [0, 3.04, -0.03], [-0.15, -0.03, 3.02]], "born_charges_e": [{"site": "Cd", "mean": 2.57, "tensor": [[2.23, -0.11, -0.36], [-0.09, 2.92, -0.2], [-0.11, -0.12, 2.55]]}, {"site": "V1", "mean": 4.03, "tensor": [[4.03, -0.37, -0.4], [0.11, 4.14, -0.22], [-1.23, -0.24, 3.91]]}, {"site": "V2", "mean": 3.56, "tensor": [[3.93, 0.12, -1.12], [0, 3.23, -0.27], [-0.12, 0.05, 3.52]]}, {"site": "P1", "mean": 4.11, "tensor": [[4.17, 0.32, 0.02], [0.02, 4.19, -0.29], [-0.42, -0.7, 3.98]]}, {"site": "P2", "mean": 3.91, "tensor": [[4.18, -0.05, -0.08], [-0.08, 3.86, 0.57], [-0.12, 0.61, 3.69]]}, {"site": "O1", "mean": -1.99, "tensor": [[-1.22, -0.41, 0.28], [-0.45, -2.54, 1.32], [0.43, 1.3, -2.21]]}, {"site": "O2", "mean": -1.84, "tensor": [[-1.97, 0.12, -0.69], [0.13, -1.69, -0.1], [-0.68, -0.04, -1.86]]}, {"site": "O3", "mean": -1.79, "tensor": [[-2.14, -0.69, -0.08], [-0.73, -1.46, -0.15], [-0.07, -0.1, -1.77]]}, {"site": "O4", "mean": -1.89, "tensor": [[-1.44, 0.86, 0.02], [0.87, -3.07, -0.22], [0.14, -0.3, -1.16]]}, {"site": "O5", "mean": -1.89, "tensor": [[-2.68, -0.55, 1.03], [-0.42, -1.22, 0.34], [1.03, 0.42, -1.78]]}, {"site": "O6", "mean": -1.9, "tensor": [[-2.37, 0.71, 1.01], [0.79, -1.48, -0.73], [1.02, -0.55, -1.85]]}, {"site": "O7", "mean": -1.8, "tensor": [[-1.63, -0.14, -0.57], [-0.13, -1.73, -0.41], [-0.62, -0.49, -2.02]]}]}, "structure": {"cell": {"a": 4.794, "b": 7.005, "c": 7.794, "alpha": 89.22, "beta": 87.81, "gamma": 73.06}, "sites": [["Cd", "1a", 0, 0, 0], ["V", "1b", 0, 0, 0.5], ["V", "1e", 0.5, 0.5, 0], ["P", "2i", 0.0323, 0.3847, 0.248], ["P", "2i", 0.3864, 0.2088, 0.7211], ["O", "2i", 0.076, 0.2224, 0.3786], ["O", "2i", 0.105, 0.6681, 0.9149], ["O", "2i", 0.1805, 0.0764, 0.7321], ["O", "2i", 0.1991, 0.4284, 0.6691], ["O", "2i", 0.3093, 0.4405, 0.2082], ["O", "2i", 0.3876, 0.8437, 0.4215], ["O", "2i", 0.492, 0.7768, 0.1011]], "relaxed_in": "r²SCAN+U (U = 1 eV on V)", "starting_structure": "a measured one from the Crystallography Open Database"}, "ground_state": {"method": "r²SCAN+U", "program": "dft", "energy_above_hull_meV_per_atom": 0, "magnetic_order": "ferromagnetic", "kind_of_order_is_decided_in_this_method": false}, "notes_on_the_results": {"notes": ["Where the gap without exact exchange is narrow or closed, as it is here, HSE06's electronic permittivity can be far off.", "The remaining notes are on the crystal's structure and ground state.", "The magnetic order is undecided, since the lowest states are too close to rank with confidence.", "The gap depends on the order: in r²SCAN+U and on the same k-points, another state, with opposed spins and no net moment, has a gap that is 0.17 eV wider."]}, "run_times": {"this_property": ["HSE06 single point (21 atoms, 36 k-points, spin-polarised): 8.0 min on 16 vCPUs (AMD EPYC).", "HSE06 DFPT permittivity and Born charges with their ground state (21 atoms, 36 k-points, further k-points of its own for the field's response, spin-polarised): 7.0 min on 32 vCPUs (AMD EPYC).", "Together these used 5.9 vCPU-hours."]}}